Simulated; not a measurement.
{"formula": "LiTlS", "space_group": "P4/nmm", "property": "point defect", "of": {"defect": "Pb on Tl's site"}, "method": {"name": "HSE06 supercell at one k-point, with the atoms held where r²SCAN+rVV10 left them after a search in PBEsol, and corrected for its size", "program": "VASP 6.6.1, with our DFT code for the band gap and the permittivities, and pydefect 0.10.1 for the correction"}, "notes": ["Charges from +1 to −1 were calculated, in a supercell of 48 atoms whose images lie 11.1 Å apart. There, at one mean-value k-point, away from Γ, VASP relaxed twelve defect structures with PBEsol, and then, with r²SCAN+rVV10, the best at each charge that the defect held. A relaxation stops, often at its first step in the second functional, once it is predicted to gain under 4 meV more in the first or 8 meV in the second, and that gain is counted. One that runs out of steps may have up to 50 meV left. The size correction (after Kumagai and Oba) uses a static permittivity of 12 to 83 by axis.", "Spin–orbit coupling is left out, and could move a level in the 6p shell of Pb by half an eV or more, though hardly one in its 6s shell.", "Only the nearest neighbours are listed, so longer bonds may be left out.", "A shallow level's depth isn't the hybrid's own, since the model takes its mass and permittivity from the study in r²SCAN.", "The remaining notes are on the crystal's structure and ground state.", "The gap in r²SCAN+rVV10 is typically 20 to 30% too narrow, by our tests.", "With spin–orbit coupling a gap in r²SCAN+rVV10 is usually too narrow, so it needn't be nearer the real one than the gap without."], "values": {"host_band_gap_eV": 1.51, "stable_charges": [1, 0], "transition_levels": [{"charges": "+1/0", "above_valence_band_eV": 1.51, "below_conduction_band_eV": 0.0, "kind": "shallow donor"}]}, "structure": {"origin_choice": 2, "cell": {"a": 3.919, "c": 8.35}, "sites": [["Li", "2a", 0.75, 0.25, 0], ["Tl", "2c", 0.25, 0.25, 0.3427], ["S", "2c", 0.25, 0.25, 0.8288]], "relaxed_in": "r²SCAN+rVV10", "starting_structure": "a calculated one, made by putting other elements into a structure from the Materials Project or the Crystallography Open Database and relaxing it with the learned potential PET-OMat"}, "ground_state": {"method": "r²SCAN+rVV10", "program": "our DFT code", "energy_above_hull_meV_per_atom": 34, "magnetic_order": "none"}, "notes_on_the_results": {"notes": ["VASP then ran HSE06 on three of the defect's structures and on the perfect cell, with the atoms held. Those are the states that were stable in r²SCAN or might become so, and the hybrid hasn't tested any other charge. The valence-band top is the perfect cell's highest level, moved by r²SCAN's step from its k-point to the true top, and the gap of 1.5 eV is HSE06's by our DFT code. These values leave out spin–orbit coupling, which narrows the ground state's gap by 0.15 eV.", "As the Fermi level rises through the gap, the defect's charge goes from +1 to 0. (+1/0) is shallow: no deeper state of its electron was found, and a hydrogen-like model with a calculated band mass of 0.28 free-electron masses binds it by under 0.01 eV. No negative state was found to be stable in the gap (though the crossing (+1/−1) lies only 0.27 eV inside the conduction band).", "Counting from the valence-band top, the study from r²SCAN+rVV10's energies, in the same gap, has (+1/0) shallow, under 0.01 eV from the conduction-band bottom by a hydrogen-like model.", "At a charge of +1, it has 4 S at 2.90 Å and 4 Li at 3.32 Å, where Tl had 4 S at 3.12 Å and 4 Li at 3.47 Å, and lies 0.3 Å off the site."], "on_the_method": {"known_error": "Twenty donors' levels were 0.13 eV from measured ones on average, but the eight deeper than 0.1 eV were 0.3 off and the worst 1.2."}}, "run_times": {"this_property": ["Our DFT code, r²SCAN single point, 2 runs (6 atoms): 5 s (64 k-points) and 7 s (294 k-points) on 4 vCPUs (Intel Xeon).", "Our DFT code, r²SCAN single point with band energies, 4 runs (6 atoms): from 5 s (64 k-points, bands at 20 k-points) to 8 s (64 k-points, bands at 64 k-points) on 4 vCPUs (Intel Xeon), summing to 24 s.", "Our DFT code, HSE06 single point with band energies (6 atoms, 128 k-points, bands at 4 k-points): 35 s on 16 vCPUs (Intel Xeon).", "Our DFT code, r²SCAN DFPT Γ-point phonons, permittivity and Born charges with their ground state (6 atoms, 128 k-points, further k-points of its own for the field's response): 31 s on 16 vCPUs (Intel Xeon).", "Our DFT code, r²SCAN DFPT Γ-point phonons with their ground state (6 atoms, 432 k-points): 33 s on 16 vCPUs (Intel Xeon).", "pydefect, finite-size charge corrections, 13 runs: 2 to 4 s each on 4 vCPUs (AMD EPYC), summing to 34 s.", "Its runs, timed or not, include those on the perfect crystal, and the semilocal search for the defect's structures."]}}